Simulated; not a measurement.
{"formula": "NaInHfCl6", "space_group": "P-31c", "property": "Bader charges", "method": {"name": "r²SCAN+rVV10, with Bader's analysis of the density", "program": "our DFT code", "known_error": "In our tests on over 100 crystals, our DFT code's and VASP's mean charges of an element differed by 0.01 e in the median, and by about 0.3 e at most, in perchlorates, where our DFT code's match a calculation with all the electrons."}, "notes": ["A Bader charge is not an oxidation state: in a salt it's usually smaller, and in an alloy it also counts how the atoms share the space.", "Our own script averages the atoms' charges, and gives any maximum of the density on a bond between two like atoms of a non-metal or metalloid to those atoms.", "The values leave out spin–orbit coupling.", "The remaining notes are on the crystal's structure and ground state.", "The gap of a halide in r²SCAN+rVV10 is typically 25 to 35% too narrow, by our tests."], "structure": {"cell": {"a": 6.907, "c": 12.65}, "sites": [["Na", "2c", "1/3", "2/3", 0.25], ["In", "2b", 0, 0, 0], ["Hf", "2d", "2/3", "1/3", 0.25], ["Cl", "12i", 0.0329, 0.3899, 0.6369]], "relaxed_in": "r²SCAN+rVV10", "starting_structure": "a calculated one from the Alexandria database"}, "values": {"mean_charges_e": {"Na": 0.88, "In": 0.86, "Hf": 2.5, "Cl": -0.71}, "mean_basin_volumes_Å3": {"Na": 9.1, "In": 30.8, "Hf": 11.5, "Cl": 34.0}}, "ground_state": {"method": "r²SCAN+rVV10", "program": "our DFT code", "energy_above_hull_meV_per_atom": 33, "magnetic_order": "none"}, "notes_on_the_results": {"notes": ["The basins leave out 2% of the cell, where the density is under 0.001 electrons per bohr³."]}, "run_times": {"this_property": ["Our DFT code, r²SCAN+rVV10 single point with Bader charges (18 atoms, 75 k-points): 59 s on 4 vCPUs (Intel Xeon)."]}}